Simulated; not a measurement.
{"formula": "C18H11N3O2", "space_group": "P1", "property": "band gap", "method": {"name": "HSE06, without phonons or spin–orbit coupling, but for the values that name the coupling", "program": "dft", "known_error": ""}, "notes": ["Coordinates of k are in the reciprocal axes of the conventional cell."], "structure": {"cell": {"a": 6.067, "b": 8.456, "c": 14.005, "alpha": 85.55, "beta": 83.75, "gamma": 75.73}, "sites": [["C", "1a", 0, 0, 0], ["C", "1a", 0.0015, 0.7629, 0.8147], ["C", "1a", 0.0182, 0.511, 0.6167], ["C", "1a", 0.0345, 0.3615, 0.2378], ["C", "1a", 0.0556, 0.5099, 0.2845], ["C", "1a", 0.0915, 0.5974, 0.5383], ["C", "1a", 0.1241, 0.946, 0.6521], ["C", "1a", 0.161, 0.3978, 0.6781], ["C", "1a", 0.1742, 0.3374, 0.0717], ["C", "1a", 0.2023, 0.0619, 0.2537], ["C", "1a", 0.2247, 0.7308, 0.7717], ["C", "1a", 0.2588, 0.2195, 0.2264], ["C", "1a", 0.2886, 0.8217, 0.6913], ["C", "1a", 0.3243, 0.5949, 0.5044], ["C", "1a", 0.3403, 0.2313, 0.1179], ["C", "1a", 0.375, 0.3091, 0.6503], ["C", "1a", 0.4353, 0.233, 0.2863], ["C", "1a", 0.4717, 0.3022, 0.5465], ["C", "1a", 0.5062, 0.4673, 0.5117], ["C", "1a", 0.5315, 0.2007, 0.7088], ["C", "1a", 0.5628, 0.1458, 0.0772], ["C", "1a", 0.6127, 0.601, 0.1797], ["C", "1a", 0.6489, 0.0142, 0.5075], ["C", "1a", 0.6519, 0.652, 0.2653], ["C", "1a", 0.6539, 0.2058, 0.9887], ["C", "1a", 0.6929, 0.157, 0.5485], ["C", "1a", 0.696, 0.0082, 0.1242], ["C", "1a", 0.7184, 0.114, 0.6572], ["C", "1a", 0.7835, 0.5145, 0.112], ["C", "1a", 0.8403, 0.8902, 0.777], ["C", "1a", 0.8708, 0.6345, 0.3001], ["C", "1a", 0.8716, 0.1354, 0.9509], ["C", "1a", 0.8928, 0.1949, 0.4927], ["C", "1a", 0.8977, 0.9838, 0.6947], ["C", "1a", 0.9126, 0.9329, 0.0851], ["C", "1a", 0.9848, 0.4131, 0.1353], ["H", "1a", 0.094, 0.3827, 0.7526], ["H", "1a", 0.1739, 0.0147, 0.5885], ["H", "1a", 0.1837, 0.3623, -0.0053], ["H", "1a", 0.2184, 0.5153, 0.3078], ["H", "1a", 0.3534, 0.2704, 0.5021], ["H", "1a", 0.3556, 0.7084, 0.4707], ["H", "1a", 0.463, 0.7928, 0.6589], ["H", "1a", 0.4423, 0.6462, 0.1564], ["H", "1a", 0.5014, 0.1881, 0.7864], ["H", "1a", 0.508, 0.7315, 0.3044], ["H", "1a", 0.5553, 0.3125, 0.9516], ["H", "1a", 0.6311, 0.9573, 0.1916], ["H", "1a", 0.677, 0.4826, 0.489], ["H", "1a", 0.6662, 0.9149, 0.81], ["H", "1a", 0.7507, 0.5321, 0.0367], ["H", "1a", 0.8373, 0.5434, 0.6406], ["H", "1a", 0.8878, 0.7336, 0.3413], ["H", "1a", 0.8972, 0.3139, 0.2771], ["H", "1a", 0.9446, 0.1835, 0.8844], ["H", "1a", 0.9562, 0.6883, 0.8764], ["H", "1a", 0.9616, 0.6907, 0.5051], ["H", "1a", 1.0143, 0.8267, 0.1214], ["O", "1a", 0.317, 0.0099, 0.8961], ["O", "1a", 0.3229, 0.5007, 0.8711], ["O", "1a", 0.3342, 0.7974, 0.9947], ["O", "1a", 0.5953, 0.5815, 0.7835], ["N", "1a", 0.0503, 0.2223, 0.4472], ["N", "1a", 0.1558, 0.9387, 0.2748], ["N", "1a", 0.2321, 0.9309, 0.9615], ["N", "1a", 0.3926, 0.5961, 0.8113], ["N", "1a", 0.5777, 0.2415, 0.3323], ["N", "1a", 0.6066, 0.9011, 0.4798]], "relaxed_in": "r²SCAN+rVV10", "starting_structure": "a measured one from the Crystallography Open Database"}, "values": {"band_gap_eV": 1.93, "gap_type": "direct", "valence_top_at": "zone-boundary point k = (0.5, 0, 0.5)", "conduction_bottom_at": "zone-boundary point k = (0.5, 0, 0.5)", "least_direct_gap_eV": 1.93, "band_gap_with_spin_orbit_eV": 1.93}, "ground_state": {"method": "r²SCAN+rVV10", "program": "dft", "energy_above_hull_meV_per_atom": 413, "band_gap_eV": 1.33, "magnetic_order": "none"}, "notes_on_the_results": {"notes": ["The conduction bands are as low at the zone-boundary point k = (0.5, 0, 0), to within 0.01 eV.", "Spin–orbit coupling doesn't change the gap in r²SCAN on this structure, and so is taken not to change HSE06's."]}, "run_times": {"this_property": ["HSE06 single point with band energies (68 atoms, 18 k-points, bands at 7 k-points): 54 s on 32 vCPUs (AMD EPYC).", "r²SCAN single point, 2 runs (68 atoms): 10 s (16 k-points) and 60 s (72 k-points) on 16 vCPUs (Intel Xeon).", "r²SCAN single point with band energies, 2 runs (68 atoms, 16 k-points): 19 s (bands at 14 k-points) and 63 s (bands at 71 k-points) on 16 vCPUs (Intel Xeon).", "r²SCAN+SOC single point with band energies (68 atoms, 16 k-points, with a search for the band edges over many further k-points): 5.2 min on 16 vCPUs (Intel Xeon).", "Together these used 2.6 vCPU-hours.", "Of these, the runs added for a study of the band edges with spin–orbit coupling (methods run: r²SCAN, r²SCAN+SOC) used 2.1 vCPU-hours.", "A calculation may also rest on runs that weren't added for it."]}}